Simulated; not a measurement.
{"material": "amorphous Nb₂Zr₂O₉ on monolayer WSe₂", "family": "amorphous insulators on monolayer channels", "design": {"channel": "WSe2", "host": "Zr", "guest": "Nb", "share": 0.5, "nitrogen": 0}, "what": "one periodic stack of amorphous Nb₂Zr₂O₉ and monolayer WSe₂, with two interfaces", "formula": "Nb18W12Zr18H8O85Se24", "method": "A stack is periodic, with one perfect trigonal prismatic sheet of 12 formula units between the two faces of a film of the insulator. The film was melted and quenched alone by the learned potential PET-MAD, with every mass set to 25 u, and four hydrogens on each face, which extra anions balance (two H₂O in an oxide). Restraints kept it within 21 Å, the anions apart, and each hydrogen on an anion near its face. That potential, with D3's dispersion, laid the sheet on the film and set the stack's height. Then r²SCAN+rVV10 relaxed its atoms for up to about eight steps at Γ, and r²SCAN at one other k-point lined up the sheet and the film's middle by the potentials at their atoms. The insulator's edges are medians over 6 cells of the glass alone, which PET-MAD quenched and r²SCAN relaxed. They are from PBE0 with 1/ε∞ of exact exchange, in one snapshot of PET-MAD's zero-point and 300 K vibrations. The sheet is cut from the 2H crystal, as r²SCAN+rVV10 relaxes that. Its edges are the free sheet's in HSE06, each moved as spin–orbit coupling moves r²SCAN's. The code is our DFT code, but for the crystal, the spin–orbit shifts and the glass's ε∞, which are VASP's.", "check_against_measurements": {"summary": "This method failed its check, against 20 barriers for holes by photoemission on MoS₂ and WS₂ of one or more layers. A change of insulator was 1.31 eV off (root mean square), where 0.5 was allowed and predicting no change gives 1.28. The values were 1.0 eV off, and the worst, one each of TiO₂ and ZnO, 2.5 eV. Three changes of channel on silica were 0.95 eV off, against 0.57. Six conduction edges by internal photoemission were from 0.4 eV too low to 1.4 eV too high. These figures are from before hydrogen was tethered to the anions in the melt. The channel's gap, which the barrier for electrons subtracts, is unchecked, as are the density, the permittivity and the bonds.", "properties": {}}, "caveats": ["The barriers rest on the dipoles of the film's faces, which the potential and the assumed amount of hydrogen set, and the standard errors leave that out. The potential feels no long-range field, and nothing keeps a film unpolarised. So a stack's barriers are for the film's middle, between faces whose own can differ by 2 eV. An insulator that is grown on a sheet may meet it quite differently, and its screening of the sheet's gap isn't included.", "A stack has a gap if r²SCAN gives it over 0.3 eV at its one k-point. The others are averaged in, and the mean is unsound if they are the majority.", "By our own rule, a cell is partly crystallised if its cations' strongest Bragg peak is over half a perfect crystal's. Glassy ones have 0.15 to 0.4 of it, and some lie between.", "The hybrid's gaps of these glasses can miss those of real films by about 2 eV either way. Silica's is 9.9 eV against a measured 8.9 (Afanas'ev and Stesmans, 2000).", "The quick quench leaves defects in some films, such as molecules of water, or silicon with under four anions."], "this_stack": {"electron_barrier_ev": 0.148, "hole_barrier_ev": 3.433, "r2scan_gap_at_one_k_point_ev": 1.313}, "mean_of_all_stacks": {"electron_barrier_ev": 0.132, "hole_barrier_ev": 3.449, "percent_with_a_gap": 100.0}, "partly_crystallised": false, "strongest_bragg_peak_of_the_cations": 0.302, "closest_pair_across_without_hydrogen": {"atoms": "Se–O", "angstrom": 3.09}, "hydrogens_on_no_anion": 0, "oxygens_with_two_or_more_hydrogens": 1, "quench_ps": 13.8, "structure_from_learned_potential": {"lattice_angstrom": [[11.424, 0.0, 0.0], [-5.712, 9.894, 0.0], [0.0, 0.0, 26.197]], "sites_fractional": [["W", 0.1694, 0.669, 0.0629], ["Se", 0.8356, 0.3349, 0.9996], ["Se", 0.8358, 0.3347, 0.1264], ["W", 0.3352, 0.0013, 0.0631], ["Se", 0.0026, 0.6679, 0.0001], ["Se", 0.0025, 0.6683, 0.1268], ["W", 0.169, 0.1675, 0.0631], ["Se", 0.8354, 0.8347, 0.0002], ["Se", 0.8351, 0.8347, 0.1267], ["W", 0.3358, 0.5025, 0.0627], ["Se", 0.0024, 0.1679, 0.9997], ["Se", 0.001, 0.1672, 0.1259], ["W", 0.5017, 0.835, 0.0625], ["Se", 0.1691, 0.5018, 0.9992], ["Se", 0.169, 0.5024, 0.126], ["W", 0.5025, 0.3349, 0.0635], ["Se", 0.1684, 0.0007, 0.9995], ["Se", 0.1689, 0.0014, 0.1267], ["W", 0.668, 0.6682, 0.0633], ["Se", 0.3363, 0.3345, 0.9999], ["Se", 0.3352, 0.3357, 0.1264], ["W", 0.8341, 0.0007, 0.063], ["Se", 0.5024, 0.6682, 0.9991], ["Se", 0.5015, 0.6694, 0.1259], ["W", 0.6685, 0.1678, 0.0632], ["Se", 0.3351, 0.8351, 0.9991], ["Se", 0.3359, 0.8351, 0.1265], ["W", 0.8357, 0.5017, 0.0633], ["Se", 0.5022, 0.1686, 0.9998], ["Se", 0.502, 0.1677, 0.1266], ["W", 0.0026, 0.8347, 0.0633], ["Se", 0.6691, 0.5016, 1.0], ["Se", 0.6689, 0.5022, 0.1269], ["W", 0.0025, 0.3353, 0.0629], ["Se", 0.6689, 0.0019, 0.9992], ["Se", 0.6678, 0.0007, 0.1263], ["O", 0.4049, 0.6131, 0.4251], ["Nb", 0.8463, 0.8694, 0.3436], ["O", 0.2103, 0.8677, 0.8747], ["O", 0.4395, 0.3792, 0.7462], ["Nb", 0.3184, 0.7005, 0.7143], ["O", 0.3596, 0.2106, 0.8207], ["Zr", 0.3999, 0.1803, 0.7485], ["O", 0.7399, 0.7665, 0.4876], ["O", 0.1824, 0.592, 0.4703], ["O", 0.1425, 0.9343, 0.6328], ["Zr", 0.5598, 0.0207, 0.7264], ["O", 0.0362, 0.8758, 0.4434], ["Zr", 0.0508, 0.1917, 0.2841], ["O", 0.8165, 0.6743, 0.3773], ["O", 0.1607, 0.3323, 0.5331], ["O", 0.2656, 0.5941, 0.2662], ["O", 0.2457, 0.057, 0.3599], ["O", 0.5382, 0.8664, 0.2606], ["O", 0.3792, 0.881, 0.6795], ["Zr", 0.614, 0.2192, 0.4015], ["O", 0.4111, 0.0041, 0.7802], ["O", 0.1701, 0.3001, 0.7619], ["O", 0.6605, 0.7322, 0.3291], ["Zr", 0.2794, 0.4122, 0.3895], ["O", 0.8576, 0.072, 0.5088], ["O", 0.361, 0.7118, 0.5809], ["O", 0.8191, 0.3195, 0.407], ["O", 0.4638, 0.5581, 0.8277], ["O", 0.4351, 0.5051, 0.3399], ["O", 0.4071, 0.5291, 0.521], ["Nb", 0.5852, 0.5837, 0.5132], ["O", 0.6269, 0.1659, 0.484], ["O", 0.3232, 0.295, 0.4307], ["Zr", 0.553, 0.0403, 0.2794], ["O", 0.093, 0.5003, 0.581], ["O", 0.9442, 0.5894, 0.4487], ["O", 0.0738, 0.1116, 0.4646], ["Nb", 0.4613, 0.8807, 0.609], ["O", 0.2843, 0.0494, 0.5063], ["O", 0.9838, 0.9186, 0.5409], ["O", 0.6935, 0.5685, 0.6445], ["O", 0.9319, 0.252, 0.82], ["O", 0.9143, 0.3288, 0.5083], ["O", 0.1639, 0.5836, 0.6787], ["Nb", 0.1074, 0.0101, 0.6875], ["Zr", 0.6139, 0.5378, 0.3725], ["O", 0.6245, 0.7058, 0.5746], ["Nb", 0.0263, 0.2452, 0.4883], ["O", 0.0123, 0.1033, 0.6819], ["O", 0.9855, 0.7839, 0.8025], ["O", 0.4976, 0.7549, 0.662], ["O", 0.945, 0.8458, 0.7066], ["O", 0.9549, 0.2969, 0.7063], ["O", 0.1953, 0.0016, 0.749], ["Nb", 0.9753, 0.396, 0.3693], ["O", 0.8869, 0.2265, 0.6083], ["Nb", 0.9943, 0.7244, 0.4027], ["O", 0.9473, 0.2908, 0.3136], ["O", 0.1767, 0.7653, 0.3877], ["O", 0.5037, 0.5844, 0.2358], ["Zr", 0.2402, 0.0997, 0.4337], ["O", 0.4254, 0.0983, 0.4334], ["Nb", 0.8718, 0.8329, 0.7725], ["Zr", 0.7497, 0.1799, 0.5481], ["O", 0.879, 0.0078, 0.2988], ["O", 0.1293, 0.7479, 0.5338], ["O", 0.4252, 0.5071, 0.6338], ["O", 0.7629, 0.0657, 0.7356], ["O", 0.8755, 0.4563, 0.647], ["O", 0.1349, 0.3372, 0.2298], ["O", 0.286, 0.1895, 0.6832], ["Zr", 0.3219, 0.3585, 0.8176], ["Zr", 0.3152, 0.3836, 0.6914], ["O", 0.3766, 0.7573, 0.3465], ["O", 0.8705, 0.565, 0.5557], ["O", 0.771, 0.8844, 0.6445], ["O", 0.5004, 0.8212, 0.7649], ["O", 0.0085, 0.8656, 0.3329], ["O", 0.678, 0.7041, 0.7292], ["O", 0.3645, 0.9613, 0.5747], ["Zr", 0.1842, 0.6762, 0.3155], ["O", 0.5661, 0.1923, 0.7179], ["O", 0.6259, 0.0253, 0.6484], ["O", 0.6734, 0.2783, 0.5845], ["O", 0.385, 0.0531, 0.2712], ["O", 0.6926, 0.1788, 0.2359], ["Nb", 0.8961, 0.929, 0.4831], ["Nb", 0.9701, 0.195, 0.766], ["O", 0.1634, 0.8091, 0.2744], ["O", 0.1675, 0.3703, 0.641], ["Nb", 0.6314, 0.7024, 0.6439], ["O", 0.22, 0.3269, 0.8809], ["O", 0.6061, 0.3638, 0.3633], ["O", 0.5898, 0.5241, 0.4454], ["Zr", 0.0226, 0.5549, 0.5165], ["O", 0.1792, 0.5273, 0.3706], ["O", 0.3689, 0.5702, 0.7337], ["O", 0.4057, 0.8646, 0.4651], ["Nb", 0.5574, 0.6967, 0.7812], ["Zr", 0.2829, 0.502, 0.5811], ["O", 0.0638, 0.3259, 0.4232], ["O", 0.7182, 0.7907, 0.8199], ["O", 0.1373, 0.0791, 0.2575], ["Zr", 0.8249, 0.075, 0.6616], ["Zr", 0.4786, 0.6872, 0.2916], ["O", 0.8536, 0.9403, 0.4067], ["Nb", 0.3116, 0.701, 0.4226], ["Nb", 0.2047, 0.9874, 0.2944], ["Nb", 0.7406, 0.4643, 0.6016], ["O", 0.2256, 0.7211, 0.7691], ["Zr", 0.1539, 0.9131, 0.558], ["Nb", 0.0133, 0.4129, 0.6478], ["O", 0.1712, 0.2653, 0.3398], ["O", 0.6038, 0.0921, 0.3505], ["O", 0.9819, 0.5542, 0.3405], ["Nb", 0.4473, 0.0199, 0.5008], ["Zr", 0.2167, 0.8752, 0.8005], ["O", 0.9093, 0.7409, 0.9014], ["O", 0.9537, 0.0173, 0.7846], ["O", 0.6042, 0.4594, 0.5501], ["O", 0.5793, 0.9833, 0.5495], ["H", 0.7715, 0.2654, 0.2406], ["H", 0.2223, 0.5044, 0.2494], ["H", 0.1917, 0.3317, 0.2038], ["H", 0.4753, 0.49, 0.2371], ["H", 0.1579, 0.2635, 0.905], ["H", 0.933, 0.7378, 0.8659], ["H", 0.8415, 0.7672, 0.8989], ["H", 0.1366, 0.8474, 0.8977]]}, "structure_after_r2scan": {"lattice_angstrom": [[11.424, 0.0, 0.0], [-5.712, 9.894, 0.0], [0.0, 0.0, 26.197]], "sites_fractional": [["W", 0.1447, 0.6631, 0.0631], ["Se", 0.811, 0.3292, 0.9997], ["Se", 0.8119, 0.3295, 0.127], ["W", 0.3116, 0.9971, 0.0639], ["Se", 0.9774, 0.6628, 0.9995], ["Se", 0.9777, 0.6618, 0.1272], ["W", 0.1441, 0.1618, 0.0639], ["Se", 0.8109, 0.8279, 0.9998], ["Se", 0.8098, 0.8284, 0.1268], ["W", 0.3112, 0.4974, 0.0634], ["Se", 0.9783, 0.1622, 0.9999], ["Se", 0.9748, 0.1597, 0.127], ["W", 0.4782, 0.8286, 0.0628], ["Se", 0.1444, 0.4956, 0.9993], ["Se", 0.1439, 0.498, 0.1268], ["W", 0.4791, 0.3282, 0.0637], ["Se", 0.1437, 0.9958, 1.0], ["Se", 0.1437, 0.9946, 0.1276], ["W", 0.6431, 0.6611, 0.0632], ["Se", 0.3114, 0.3294, 0.0007], ["Se", 0.3118, 0.3299, 0.1279], ["W", 0.8098, 0.9946, 0.063], ["Se", 0.4775, 0.6613, 0.9989], ["Se", 0.478, 0.6641, 0.1267], ["W", 0.645, 0.1619, 0.0635], ["Se", 0.3121, 0.8309, 0.0001], ["Se", 0.3127, 0.8293, 0.1269], ["W", 0.8108, 0.4957, 0.0633], ["Se", 0.4788, 0.1616, 0.9994], ["Se", 0.4792, 0.1623, 0.1276], ["W", 0.9775, 0.8284, 0.0635], ["Se", 0.6434, 0.4945, 0.9998], ["Se", 0.6444, 0.4952, 0.1272], ["W", 0.9781, 0.3292, 0.0633], ["Se", 0.6443, 0.9958, 0.9993], ["Se", 0.6439, 0.994, 0.1272], ["O", 0.415, 0.6196, 0.4248], ["Nb", 0.8563, 0.8729, 0.3425], ["O", 0.2627, 0.8438, 0.8741], ["O", 0.4402, 0.379, 0.7461], ["Nb", 0.324, 0.7052, 0.7131], ["O", 0.3548, 0.2049, 0.82], ["Zr", 0.4029, 0.1806, 0.7479], ["O", 0.7475, 0.7679, 0.4884], ["O", 0.1907, 0.5976, 0.4683], ["O", 0.1318, 0.9266, 0.6341], ["Zr", 0.5658, 0.0242, 0.7269], ["O", 0.0451, 0.8784, 0.4426], ["Zr", 0.0625, 0.1974, 0.2827], ["O", 0.8262, 0.6757, 0.3761], ["O", 0.17, 0.3343, 0.5327], ["O", 0.2789, 0.5964, 0.2649], ["O", 0.2559, 0.0605, 0.3607], ["O", 0.5496, 0.8711, 0.2612], ["O", 0.3853, 0.8868, 0.679], ["Zr", 0.6231, 0.2212, 0.4017], ["O", 0.4241, 0.0127, 0.7813], ["O", 0.1746, 0.3075, 0.7614], ["O", 0.6719, 0.735, 0.3284], ["Zr", 0.289, 0.4167, 0.3885], ["O", 0.8648, 0.0743, 0.5079], ["O", 0.3661, 0.7157, 0.5794], ["O", 0.8281, 0.3222, 0.4071], ["O", 0.4701, 0.5558, 0.8265], ["O", 0.4452, 0.5089, 0.34], ["O", 0.413, 0.5331, 0.5198], ["Nb", 0.5905, 0.5856, 0.5115], ["O", 0.6351, 0.1673, 0.4841], ["O", 0.3283, 0.2984, 0.431], ["Zr", 0.5647, 0.0453, 0.2793], ["O", 0.1017, 0.5021, 0.5792], ["O", 0.9555, 0.5921, 0.4462], ["O", 0.0794, 0.114, 0.4638], ["Nb", 0.4685, 0.8831, 0.6089], ["O", 0.289, 0.0499, 0.507], ["O", 0.9931, 0.9221, 0.5397], ["O", 0.7013, 0.5705, 0.6417], ["O", 0.9366, 0.2707, 0.8188], ["O", 0.923, 0.3302, 0.5083], ["O", 0.1739, 0.5852, 0.6759], ["Nb", 0.1077, 0.006, 0.6902], ["Zr", 0.6241, 0.5397, 0.3706], ["O", 0.6252, 0.705, 0.5746], ["Nb", 0.036, 0.2489, 0.4876], ["O", 0.0128, 0.1004, 0.6867], ["O", 0.0154, 0.8158, 0.817], ["O", 0.499, 0.7567, 0.6612], ["O", 0.9485, 0.846, 0.7166], ["O", 0.9628, 0.3042, 0.7057], ["O", 0.2052, 0.9992, 0.7484], ["Nb", 0.9849, 0.4023, 0.3695], ["O", 0.8931, 0.2257, 0.6086], ["Nb", 0.0055, 0.7293, 0.4005], ["O", 0.9582, 0.2962, 0.3146], ["O", 0.1879, 0.7695, 0.386], ["O", 0.5283, 0.5953, 0.2358], ["Zr", 0.2471, 0.1028, 0.4338], ["O", 0.4339, 0.1048, 0.4351], ["Nb", 0.896, 0.8505, 0.7846], ["Zr", 0.7584, 0.1806, 0.5469], ["O", 0.8893, 0.0124, 0.2988], ["O", 0.1343, 0.7486, 0.535], ["O", 0.4294, 0.5087, 0.635], ["O", 0.7705, 0.0737, 0.7365], ["O", 0.8852, 0.46, 0.6435], ["O", 0.1503, 0.3446, 0.2303], ["O", 0.2833, 0.1875, 0.684], ["Zr", 0.3232, 0.358, 0.8184], ["Zr", 0.3159, 0.3841, 0.6923], ["O", 0.3867, 0.7602, 0.3457], ["O", 0.8744, 0.5638, 0.552], ["O", 0.7754, 0.8841, 0.6441], ["O", 0.5045, 0.8241, 0.7641], ["O", 0.0185, 0.8673, 0.333], ["O", 0.6647, 0.6985, 0.7254], ["O", 0.3706, 0.9641, 0.5754], ["Zr", 0.1955, 0.678, 0.3131], ["O", 0.5689, 0.1935, 0.7156], ["O", 0.6323, 0.024, 0.6491], ["O", 0.6813, 0.2791, 0.5833], ["O", 0.3979, 0.0623, 0.2718], ["O", 0.7118, 0.1889, 0.2411], ["Nb", 0.9034, 0.9311, 0.4822], ["Nb", 0.9747, 0.206, 0.7672], ["O", 0.1775, 0.8157, 0.2748], ["O", 0.1717, 0.3677, 0.6389], ["Nb", 0.6346, 0.7008, 0.6441], ["O", 0.2027, 0.3271, 0.875], ["O", 0.6148, 0.3644, 0.3626], ["O", 0.5951, 0.5263, 0.4439], ["Zr", 0.0317, 0.5575, 0.5143], ["O", 0.1895, 0.5322, 0.3702], ["O", 0.3707, 0.5722, 0.7341], ["O", 0.4117, 0.8692, 0.4653], ["Nb", 0.5585, 0.6952, 0.7797], ["Zr", 0.2912, 0.5058, 0.5805], ["O", 0.0738, 0.3327, 0.4233], ["O", 0.7236, 0.7832, 0.8191], ["O", 0.1477, 0.0828, 0.2584], ["Zr", 0.8301, 0.0737, 0.6625], ["Zr", 0.4909, 0.6898, 0.2894], ["O", 0.8613, 0.941, 0.4064], ["Nb", 0.3226, 0.7075, 0.4208], ["Nb", 0.2185, 0.9939, 0.2944], ["Nb", 0.7473, 0.4652, 0.5989], ["O", 0.2293, 0.7312, 0.7661], ["Zr", 0.1603, 0.9139, 0.5595], ["Nb", 0.0198, 0.4126, 0.6458], ["O", 0.1788, 0.2677, 0.3404], ["O", 0.6072, 0.0894, 0.3518], ["O", 0.993, 0.5602, 0.3392], ["Nb", 0.4529, 0.0233, 0.5011], ["Zr", 0.2331, 0.8816, 0.8055], ["O", 0.8027, 0.6508, 0.9019], ["O", 0.9635, 0.0337, 0.7922], ["O", 0.6086, 0.4608, 0.5486], ["O", 0.5858, 0.9853, 0.5496], ["H", 0.7923, 0.2736, 0.2477], ["H", 0.2345, 0.5066, 0.2475], ["H", 0.2004, 0.3372, 0.2016], ["H", 0.5119, 0.5131, 0.219], ["H", 0.1251, 0.3042, 0.896], ["H", 0.8871, 0.6846, 0.8832], ["H", 0.7556, 0.6892, 0.8842], ["H", 0.2755, 0.8559, 0.9109]]}, "definitions": "The barrier for holes is the channel's valence edge less the insulator's, and that for electrons is the insulator's conduction edge less the channel's. By our own rule, the glass's valence edge passes over one filled level for every 20 anions, which in oxides usually puts it 0.2 to 0.7 eV under the highest, and with nitrogen can put it further. Its conduction edge passes over up to as many empty levels that are spread over fewer than ten atoms.", "run_times": ["r²SCAN and HSE06 on the channel in our DFT code, 2 runs (3 to 12 atoms): 24 to 45 s each on 16 vCPUs (AMD EPYC, Intel Xeon).", "melt, quench and vibrations of the glass with PET-MAD, 6 runs (104 atoms): 1,375 to 3,407 s each on 4 vCPUs (AMD EPYC).", "r²SCAN relaxation of the glass in our DFT code, 6 runs (104 atoms): 131 to 710 s each on 16 vCPUs (AMD EPYC, Intel Xeon).", "levels of the glass in our DFT code, once with HSE06 and twice with dielectric-dependent PBE0, 6 runs (104 atoms): 234 to 483 s each on 16 vCPUs (AMD EPYC, Intel Xeon).", "melt and quench of the film with PET-MAD, 16 runs (129 atoms): 1,500 to 3,827 s each on 4 vCPUs (AMD EPYC, Intel Xeon).", "relaxation of the sheet on the film with PET-MAD and D3, 16 runs (165 atoms): 243 to 749 s each on 4 vCPUs (AMD EPYC, Intel Xeon).", "r²SCAN+rVV10 relaxation of the stack in our DFT code, 16 runs (165 atoms): 70 to 288 s each on 16 vCPUs (AMD EPYC, Intel Xeon)."]}